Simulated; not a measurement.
{"formula": "SiH4Se", "space_group": "Amm2", "property": "orbital make-up of the electronic states", "method": {"name": "r²SCAN+rVV10, with Löwdin's projections of the states", "program": "our DFT code", "known_error": "In our tests on 61 crystals, our DFT code and VASP agreed within 0.05 eV on a centre and 1 point on a share nine times in ten, but another choice of orbitals often changes a share by 10 to 60% of itself, and typically moves a centre by 0.1 eV, or by 0.3 for an early metal's d and 0.7 for a metal's p."}, "notes": ["Our DFT code projects the states on free atoms' orbitals, made orthogonal by Löwdin's method, and our own script averages over energy, so counts and shares are approximate.", "A shell's centre is the mean energy of the middle 80% of its filled states, over all its element's atoms, and its marks are the means around their 10% and 90% points. Its count includes its share of the bonds, so a formally empty shell has one too.", "Energies are from the valence-band top, and states are counted down to −12 eV, or −17 for Si 3p and Se 4p. A shell may have gaps between its marks, so its centre is a mean and needn't be a level. Weight in a distant band can pull a mark far out, and the centre too.", "The shares of the highest filled and the lowest empty state are means over any states that are degenerate with them. Those within 0.3 eV can differ, since a flatter band nearby can outweigh that state.", "These states are calculated without spin–orbit coupling, which would split Se 4p.", "The remaining notes are on the crystal's structure and ground state.", "The gap in r²SCAN+rVV10 is typically 20 to 30% too narrow, by our tests."], "caution": "Some of these results are doubtful; see the notes after them.", "values": {"filled_shells": {"Si 3p": {"electrons_per_atom": 2.3, "centre_eV": null, "lower_mark_eV": null, "upper_mark_eV": -2.1}, "H 1s": {"electrons_per_atom": 1.0, "centre_eV": -4.54, "lower_mark_eV": -7.0, "upper_mark_eV": -2.1}, "Se 4p": {"electrons_per_atom": 4.5, "centre_eV": -1.96, "lower_mark_eV": -5.4, "upper_mark_eV": -0.4}}, "shares_within_0.3_eV_of_the_valence_band_top_percent": {"Se 4p": 76, "H 1s": 21, "Si 3p": 1, "the rest": 3}, "shares_within_0.3_eV_of_the_conduction_band_bottom_percent": {"Si 3p": 47, "Se 4p": 13, "H 1s": 1, "the rest": 39}, "shares_of_the_highest_filled_state_percent": {"Se 4p": 73, "H 1s": 24, "Si 3p": 1, "the rest": 3}, "shares_of_the_lowest_empty_state_percent": {"Si 3p": 40, "Se 4p": 14, "H 1s": 1, "the rest": 46}}, "structure": {"cell": {"a": 3.48, "b": 6.986, "c": 7.82}, "sites": [["Si", "2a", 0, 0, 0], ["H", "4d", 0, 0.1744, 0.1078], ["H", "4e", 0.5, 0.0535, 0.3678], ["Se", "2b", 0.5, 0, 0.8114]], "relaxed_in": "r²SCAN+rVV10", "starting_structure": "a calculated one from the Alexandria database"}, "ground_state": {"method": "r²SCAN+rVV10", "program": "our DFT code", "energy_above_hull_meV_per_atom": 18, "magnetic_order": "none"}, "notes_on_the_results": {"notes": ["Part of Si 3p lies far down, among the s bands, which pull its lower mark down to −10.3 eV, and can pull its centre too, which comes out at −3.93 eV, so neither is given as a value.", "The rest of the states lies in shells that aren't named, such as most elements' outer s, or in no orbital, as between the atoms. At the lowest empty state it is so large that the named shells are a poor description."]}, "run_times": {"this_property": ["Our DFT code, r²SCAN+rVV10 single point with density of states (6 atoms, 175 k-points, 1,936-point k-mesh for the density of states): 8 s on 16 vCPUs (AMD EPYC)."]}}